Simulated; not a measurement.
{"formula": "MgNi2AsO6", "space_group": "P1", "property": "electric field gradients and quadrupole couplings", "method": {"name": "r²SCAN+U (U = 2.4 eV on Ni)", "program": "our DFT code", "known_error": "In our tests on 74 crystals, none a known magnet or with a U, 83 quadrupole couplings lay typically 10% from the measured ones, but small ones can be far off, and in four salts with nearly degenerate d orbitals Fe's Mössbauer splittings were mostly 1.6 to 3 times too large."}, "notes": ["The gradients are for atoms at rest. Vzz is the tensor's principal value of largest size. A coupling is the size of eQVzz/h, for the isotope's tabulated quadrupole moment Q (Stone, IAEA, INDC(NDS)-0833, 2021). A site's number counts its element's sites in the structure's order.", "The gradients are those of the magnetic state, whose order, uneven filling of the orbitals or slight distortion can give a site a gradient or an asymmetry that the structure's symmetry forbids. Where it makes a site's atoms differ, the largest is given. An NQR line leaves out the hyperfine field of that order, which would split it.", "The remaining notes are on the crystal's structure and ground state.", "In our tests on oxides of divalent Mn or Ni, the gap in r²SCAN with a U was mostly too narrow, by up to 1.8 eV.", "r²SCAN+U can choose the wrong magnetic order, or give one to a crystal that really has none."], "caution": "Some of these results are doubtful; see the notes after them.", "structure": {"cell": {"a": 4.877, "b": 4.923, "c": 5.313, "alpha": 62.86, "beta": 89.86, "gamma": 61.36}, "sites": [["Mg", "1a", 0, 0, 0], ["Ni", "1a", 0.2855, 0.4315, 0.8617], ["Ni", "1a", 0.7953, 0.4058, 0.3982], ["As", "1a", 0.4813, 0.0283, 0.4575], ["O", "1a", 0.0995, 0.4917, 0.203], ["O", "1a", 0.2298, 0.9185, 0.6738], ["O", "1a", 0.4013, 0.9211, 0.191], ["O", "1a", 0.5911, 0.1984, 0.6601], ["O", "1a", 0.6886, 0.2201, 0.1991], ["O", "1a", 0.8517, 0.5664, 0.6527]], "relaxed_in": "r²SCAN+U (U = 2.4 eV on Ni)", "starting_structure": "a calculated one from the Alexandria database"}, "values": {"sites": {"Mg": {"Vzz_1e21_V_per_m2": 0.6, "asymmetry": 0.28, "isotope": "25Mg", "quadrupole_coupling_size_MHz": 2.9, "highest_NQR_line_MHz": 0.858}, "Ni1": {"Vzz_1e21_V_per_m2": -2.5, "asymmetry": 0.19, "isotope": "61Ni", "quadrupole_coupling_size_MHz": 9.79, "highest_NQR_line_MHz": 4.92}, "Ni2": {"Vzz_1e21_V_per_m2": -7.43, "asymmetry": 0.19, "isotope": "61Ni", "quadrupole_coupling_size_MHz": 29.1, "highest_NQR_line_MHz": 14.6}, "As": {"Vzz_1e21_V_per_m2": 3.91, "asymmetry": 0.25, "Vzz_axis": "towards a neighbouring O", "isotope": "75As", "quadrupole_coupling_size_MHz": 29.4, "highest_NQR_line_MHz": 14.9}, "O1": {"Vzz_1e21_V_per_m2": -9.81, "asymmetry": 0.35, "isotope": "17O", "quadrupole_coupling_size_MHz": 6.07, "highest_NQR_line_MHz": 1.78}, "O2": {"Vzz_1e21_V_per_m2": 10.8, "asymmetry": 0.6, "isotope": "17O", "quadrupole_coupling_size_MHz": 6.7, "highest_NQR_line_MHz": 1.89}, "O3": {"Vzz_1e21_V_per_m2": -7.94, "asymmetry": 0.97, "isotope": "17O", "quadrupole_coupling_size_MHz": 4.92, "highest_NQR_line_MHz": 1.31}, "O4": {"Vzz_1e21_V_per_m2": -10.3, "asymmetry": 0.51, "isotope": "17O", "quadrupole_coupling_size_MHz": 6.35, "highest_NQR_line_MHz": 1.82}, "O5": {"Vzz_1e21_V_per_m2": -9.83, "asymmetry": 0.36, "isotope": "17O", "quadrupole_coupling_size_MHz": 6.08, "highest_NQR_line_MHz": 1.78}, "O6": {"Vzz_1e21_V_per_m2": -11.2, "asymmetry": 0.52, "isotope": "17O", "quadrupole_coupling_size_MHz": 6.93, "highest_NQR_line_MHz": 1.98}}}, "ground_state": {"method": "r²SCAN+U", "program": "our DFT code", "energy_above_hull_meV_per_atom": 47, "magnetic_order": "antiferromagnetic"}, "notes_on_the_results": {"notes": ["By Löwdin's projections, As's p orbital along the axis of Vzz holds 0.67 electrons, and the two across it 0.67 each on average. These counts move charge from anions to cations, so they compare only between sites with like neighbours, and to about 0.03 electron. In our tests an imbalance of under 0.2 electron followed the gradient poorly.", "The gradient at Ni1 and Ni2 is less sure than the known error says. In our repeats of gradients over 0.3 × 10²¹ V/m² that passed our other checks, our DFT code's and VASP's sizes differed by over a quarter at 17 of 48 sites of Ni and 12 of 44 of Ir, against 4% of all others.", "Where the asymmetry is near 1, Vzz's sign and axis say little.", "The remaining notes are on the crystal's structure and ground state.", "The electrons with a U may settle in several states, and this is the lowest that a search found in this cell."]}, "run_times": {"this_property": ["Our DFT code, r²SCAN+U single point with electric field gradients (20 atoms, 224 k-points, spin-polarised): 63 s on 16 vCPUs (AMD EPYC).", "Our DFT code, r²SCAN+U single point (20 atoms, 224 k-points, spin-polarised): 67 s on 16 vCPUs (AMD EPYC).", "Together these used 35 vCPU-minutes."]}}